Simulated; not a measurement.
{"material": "CoGa on GaN(0001)", "family": "contacts to nitride semiconductors", "design": {"semiconductor": "GaN", "face": "(0001)", "contact": "CoGa"}, "name": "CoGa on GaN(0001)", "semiconductor": "GaN", "semiconductor_face": "(0001)", "contact": "CoGa", "contact_structure": "CsCl type", "contact_space_group": "Pm-3m", "spin": "parallel moments", "terminating_element": null, "segregated_element": null, "method": "Periodic cells of alternating semiconductor and contact, each with two interfaces and its own orientation of the contact, which takes the strain. The learned potential PET-MAD chose each cell's endings and arrangement. Our DFT code then relaxed all but the semiconductor's middle in r²SCAN (PAW, 480 eV). A barrier joins r²SCAN's Fermi level to the bulk's HSE06 band edges through the electrostatic potential in that middle, with spin–orbit coupling in the valence edge. It is the named face's, and the interface energy is the mean of that face's and the opposite one's. The interface energy is against the bulk semiconductor and the strained contact, whose strain energy is the learned potential's, at the chemical potentials given, which are in the middle of any range that is left free, and against the pure element for any added atoms. That with no reservoir has each cell at the potentials that favour it least, of those that the two crystals allow. A relaxation has settled once its forces are under 0.12 eV/Å and the next step promises under 0.03 eV, or once they are under 0.35 eV/Å and two steps have gained under 0.03 eV.", "check_against_measurements": {"summary": "This method failed its comparison with measurements on such contacts. Against published electron barriers of 13 contacts on GaN and AlN, it was 1.16 eV off (root mean square), though studies of n-type and p-type layers differ by more than that among themselves. Within one study, the difference between two contacts was 1.00 eV off, which is worse than the 0.42 eV of predicting none. AlGaN₂, BN, most compounds and interface energies are unchecked. That comparison came before the search was made to favour stoichiometric faces, and a rerun of most of its cases was still worse than predicting none. The calculated gaps of GaN and AlN are 3.15 and 5.61 eV, against a measured 3.43 (Liu et al., MRS Proceedings) and 6.02 (Physical Review B 82, 075208, 2010). So these values are this method's, and aren't known to be a real contact's.", "properties": {}}, "notes": ["on this polar face the barrier is rough, as the potential's slope in the semiconductor's middle is followed in a straight line to the face", "every interface is clean and at 0 K; the search lets the outer 3 to 4 Å of each crystal mix, which for a reactive metal can take up most or all of the contact, as that may be only 11 Å thick", "the search is short and can miss the lowest arrangement, and the barriers have no image lowering or band bending", "the k-mesh is shifted to leave out the zone's centre, so states at a band's very edge aren't sampled; a negative barrier means that the Fermi level lies in the band, and its size is rough", "VASP supplied the band edges' small steps from the k-mesh to the true extrema, and the spin–orbit shift", "in choosing the cells, any more or less N than a stoichiometric face has was priced at whichever end of the semiconductor's range of chemical potentials favours it least", "the learned potential has no spin; in r²SCAN the moments were set parallel and no other order was tried, though the real crystal may be antiferromagnetic or nonmagnetic", "the search could add or remove outer atoms, so the element that meets the contact needn't be the one that usually ends this face"], "electron_barrier_eV": 1.15, "hole_barrier_eV": 2.01, "hse06_band_gap_eV": 3.15, "interface_energy_J_per_m2": 1.04, "interface_energy_with_no_reservoir_J_per_m2": 1.17, "values_are": "means over the cells", "cells_without_a_result": 1, "barrier_standard_error_eV": 0.16, "barrier_standard_error_is": "from the 0.27 eV by which such a contact's cells usually scatter", "chemical_potentials_against_the_elements_eV": {"Ga": -0.18, "N": -1.12, "Co": -0.18}, "cells": [{"contact_face": "(100)", "contact_strains_percent": [1.5, -5.2], "area_angstrom2": 70.4, "formula": "Co37Ga116N72", "electron_barrier_eV": 1.21, "hole_barrier_eV": 1.94, "interface_energy_J_per_m2": 0.93, "rough_electron_barrier_at_the_opposite_face_eV": 0.66, "k_mesh": [4, 2, 1], "largest_force_eV_per_angstrom": 0.109, "relaxation_settled": true, "thickest_mixed_layer_angstrom": 0.0, "contact_atoms": 81, "contact_atoms_over_3.6_angstrom_from_the_semiconductors": 63, "structure_from_the_learned_potential": {"lattice_angstrom": [[-6.377, 0.0, 0.0], [3.188, -11.045, 0.0], [-0.044, -3.074, 37.785]], "species": ["Ga", "Ga", "Ga", "Ga", "Ga", "Ga", "Ga", "Ga", "Ga", "Co", "Co", "Co", "Co", "Co", "Co", "Co", "Co", "Co", "Ga", "Ga", "Ga", "Ga", "Ga", "Ga", "Ga", "Ga", "N", "N", "N", "N", "N", "N", "N", "N", "Ga", "Ga", "Ga", "Ga", "Ga", "Ga", "Ga", "Ga", "N", "N", "N", "N", "N", "N", "N", "N", "Ga", "Ga", "Ga", "Ga", "Ga", "Ga", "Ga", "Ga", "N", "N", "N", "N", "N", "N", "N", "N", "Ga", "Ga", "Ga", "Ga", "Ga", "Ga", "Ga", "Ga", "N", "N", "N", "N", "N", "N", "N", "N", "Ga", "Ga", "Ga", "Ga", "Ga", "Ga", "Ga", "Ga", "N", "N", "N", "N", "N", "N", "N", "N", "Ga", "Ga", "Ga", "Ga", "Ga", "Ga", "Ga", "Ga", "N", "N", "N", "N", "N", "N", "N", "N", "Ga", "Ga", "Ga", "Ga", "Ga", "Ga", "Ga", "Ga", "N", "N", "N", "N", "N", "N", "N", "N", "Ga", "Ga", "Ga", "Ga", "Ga", "Ga", "Ga", "Ga", "N", "N", "N", "N", "N", "N", "N", "N", "Ga", "Ga", "Ga", "Ga", "Ga", "Ga", "Ga", "Ga", "N", "N", "N", "N", "N", "N", "N", "N", "Ga", "Ga", "Ga", "Ga", "Ga", "Ga", "Ga", "Ga", "Co", "Ga", "Ga", "Ga", "Ga", "Ga", "Ga", "Ga", "Ga", "Ga", "Co", "Co", "Co", "Co", "Co", "Co", "Co", "Co", "Co", "Ga", "Ga", "Ga", "Ga", "Ga", "Ga", "Ga", "Ga", "Ga", "Co", "Co", "Co", "Co", "Co", "Co", "Co", "Co", "Co", "Ga", "Ga", "Ga", "Ga", "Ga", "Ga", "Ga", "Ga", "Ga", "Co", "Co", "Co", "Co", "Co", "Co", "Co", "Co", "Co"], "cartesian_positions_angstrom": [[-1.534, -8.422, -15.686], [-0.087, -10.902, -15.684], [-2.955, -5.946, -15.673], [-1.86, -2.331, -15.671], [-0.464, -4.754, -15.651], [-4.349, -3.521, -15.649], [-5.749, -1.102, -15.58], [0.941, -7.173, -15.58], [2.38, -9.662, -15.555], [-1.078, -6.58, -14.238], [0.351, -9.05, -14.232], [-1.963, -10.275, -14.228], [-3.731, -1.699, -14.226], [-1.375, -0.519, -14.214], [-3.432, -7.761, -14.213], [1.508, -5.304, -14.192], [0.055, -2.967, -14.191], [-2.404, -4.14, -14.168], [-1.558, -8.392, -12.707], [-0.05, -10.932, -12.703], [-3.078, -5.856, -12.678], [-1.743, -2.432, -12.67], [-0.273, -5.094, -12.653], [-4.551, -3.21, -12.657], [-6.303, -0.139, -12.509], [1.517, -8.195, -12.502], [-1.588, -8.301, -10.722], [-0.043, -5.46, -10.714], [0.004, -11.027, -10.718], [-4.738, -2.824, -10.716], [-3.171, -5.57, -10.717], [-1.606, -2.708, -10.707], [-6.352, -0.025, -10.628], [1.576, -8.263, -10.625], [1.568, -6.384, -10.062], [-4.73, -0.97, -10.062], [-3.144, -3.719, -10.059], [-1.582, -6.461, -10.056], [-0.005, -3.633, -10.053], [-3.17, -9.195, -10.035], [-0.022, -9.213, -10.023], [-1.611, -0.9, -10.018], [1.586, -6.428, -8.116], [-4.767, -0.933, -8.115], [-3.172, -3.693, -8.113], [-1.589, -6.45, -8.11], [0.0, -3.667, -8.108], [-3.186, -9.201, -8.101], [-0.005, -9.207, -8.09], [-1.596, -0.912, -8.087], [1.592, -8.274, -7.462], [-6.365, -0.004, -7.46], [-4.77, -2.77, -7.459], [-3.185, -5.528, -7.459], [-0.005, -5.511, -7.459], [-1.592, -2.758, -7.449], [-1.594, -8.28, -7.442], [-0.001, -11.044, -7.439], [-1.594, -8.282, -5.505], [-3.188, -5.524, -5.515], [-4.778, -2.763, -5.515], [1.595, -8.281, -5.517], [-0.001, -5.52, -5.515], [-1.593, -2.761, -5.508], [0.0, -11.044, -5.502], [0.005, -0.001, -5.516], [-3.189, -9.204, -4.865], [1.594, -6.441, -4.866], [0.003, -3.68, -4.864], [0.002, -9.201, -4.862], [-1.593, -6.44, -4.863], [-3.186, -3.683, -4.864], [-4.781, -0.922, -4.862], [-1.59, -0.919, -4.863], [-3.188, -9.204, -2.917], [1.594, -6.443, -2.917], [0.0, -3.682, -2.917], [0.0, -9.204, -2.917], [-1.594, -6.443, -2.917], [-3.188, -3.682, -2.917], [-4.783, -0.92, -2.917], [-1.594, -0.92, -2.917], [-1.594, -8.284, -2.277], [-3.188, -5.522, -2.277], [-4.783, -2.761, -2.277], [1.594, -8.284, -2.277], [0.0, -5.522, -2.277], [-1.594, -2.761, -2.277], [0.0, -11.045, -2.277], [0.0, 0.0, -2.277], [-1.594, -8.284, -0.32], [-3.188, -5.522, -0.32], [-4.783, -2.761, -0.32], [1.594, -8.284, -0.32], [0.0, -5.522, -0.32], [-1.594, -2.761, -0.32], [0.0, -11.045, -0.32], [0.0, 0.0, -0.32], [-3.188, -9.204, 0.32], [1.594, -6.443, 0.32], [0.0, -3.682, 0.32], [0.0, -9.204, 0.32], [-1.594, -6.443, 0.32], [-3.188, -3.682, 0.32], [-4.783, -0.92, 0.32], [-1.594, -0.92, 0.32], [-3.188, -9.204, 2.277], [1.594, -6.443, 2.277], [0.0, -3.682, 2.277], [0.0, -9.204, 2.277], [-1.594, -6.443, 2.277], [-3.188, -3.682, 2.277], [-4.783, -0.92, 2.277], [-1.594, -0.92, 2.277], [-1.594, -8.284, 2.917], [-3.188, -5.522, 2.917], [-4.783, -2.761, 2.917], [1.594, -8.284, 2.917], [0.0, -5.522, 2.917], [-1.594, -2.761, 2.917], [0.0, -11.045, 2.917], [0.0, 0.0, 2.917], [-1.596, -8.285, 4.88], [-3.192, -5.524, 4.876], [-4.783, -2.761, 4.871], [1.591, -8.286, 4.882], [-0.002, -5.526, 4.876], [-1.594, -2.763, 4.872], [0.001, -11.044, 4.876], [-0.0, 0.002, 4.874], [-3.19, -9.204, 5.505], [1.593, -6.442, 5.506], [0.001, -3.683, 5.499], [-0.004, -9.206, 5.51], [-1.598, -6.441, 5.507], [-3.189, -3.68, 5.502], [-4.782, -0.921, 5.498], [-1.592, -0.923, 5.501], [-4.781, -0.917, 7.453], [0.004, -3.688, 7.453], [-3.191, -3.677, 7.458], [-1.588, -0.929, 7.458], [-1.606, -6.438, 7.47], [1.591, -6.447, 7.475], [-3.194, -9.202, 7.476], [-0.012, -9.209, 7.487], [1.587, -8.286, 8.075], [-6.375, -0.008, 8.088], [-3.181, -0.024, 8.092], [-0.008, -5.521, 8.092], [-4.786, -2.756, 8.089], [-1.587, -2.773, 8.093], [-1.607, -8.268, 8.1], [-3.197, -5.506, 8.102], [-3.175, -11.042, 10.033], [-4.79, -2.733, 10.032], [-1.566, -2.789, 10.039], [-0.007, -5.532, 10.04], [-3.158, -0.039, 10.052], [-3.212, -5.482, 10.061], [-1.614, -8.255, 10.076], [1.586, -8.282, 10.083], [-0.055, -9.252, 10.627], [1.586, -6.396, 10.685], [-3.164, -9.236, 10.687], [0.034, -3.692, 10.729], [-1.538, -0.959, 10.742], [-3.191, -3.623, 10.734], [-4.778, -0.915, 10.736], [-1.609, -6.38, 10.767], [1.485, -8.383, 12.182], [-3.301, -2.992, 13.233], [-4.764, -0.524, 13.237], [0.508, -4.062, 13.24], [-0.911, -1.619, 13.242], [-1.839, -5.434, 13.257], [-2.944, -9.087, 13.354], [-0.493, -7.798, 13.366], [0.903, -10.319, 13.366], [-4.39, -6.469, 13.375], [-2.842, -1.093, 14.822], [-1.077, -9.696, 14.836], [-1.406, -3.522, 14.821], [-5.296, -2.307, 14.83], [-3.866, -4.743, 14.851], [1.466, -8.428, 14.842], [-2.413, -7.218, 14.882], [2.876, -10.926, 14.886], [0.03, -5.935, 14.889], [0.906, -10.296, 16.278], [-0.868, -1.706, 16.294], [-3.344, -2.909, 16.297], [-0.494, -7.831, 16.288], [-1.921, -5.351, 16.298], [-4.759, -0.481, 16.305], [-4.39, -6.587, 16.298], [0.559, -4.12, 16.306], [-2.984, -9.063, 16.307], [-1.034, -9.675, 17.762], [1.443, -8.447, 17.732], [-2.447, -7.212, 17.765], [-2.808, -1.078, 17.778], [2.856, -10.907, 17.777], [-1.39, -3.523, 17.785], [-5.288, -2.302, 17.791], [0.029, -5.98, 17.766], [-3.864, -4.749, 17.775], [-2.987, -9.063, 19.208], [-0.501, -7.824, 19.202], [-4.401, -6.605, 19.2], [-4.758, -0.466, 19.232], [0.913, -10.28, 19.217], [-3.333, -2.909, 19.234], [-0.859, -1.689, 19.241], [-1.914, -5.364, 19.216], [0.562, -4.146, 19.227], [-1.034, -9.656, 20.645], [1.44, -8.44, 20.644], [-2.452, -7.215, 20.631], [-2.796, -1.059, 20.684], [2.845, -10.896, 20.683], [-1.37, -3.529, 20.686], [-5.292, -2.32, 20.684], [0.036, -5.988, 20.654], [-3.866, -4.771, 20.646]]}, "structure_relaxed_in_r2scan": {"lattice_angstrom": [[-6.377, 0.0, 0.0], [3.188, -11.045, 0.0], [-0.053, -3.073, 37.863]], "species": ["Ga", "Ga", "Ga", "Ga", "Ga", "Ga", "Ga", "Ga", "Ga", "Co", "Co", "Co", "Co", "Co", "Co", "Co", "Co", "Co", "Ga", "Ga", "Ga", "Ga", "Ga", "Ga", "Ga", "Ga", "N", "N", "N", "N", "N", "N", "N", "N", "Ga", "Ga", "Ga", "Ga", "Ga", "Ga", "Ga", "Ga", "N", "N", "N", "N", "N", "N", "N", "N", "Ga", "Ga", "Ga", "Ga", "Ga", "Ga", "Ga", "Ga", "N", "N", "N", "N", "N", "N", "N", "N", "Ga", "Ga", "Ga", "Ga", "Ga", "Ga", "Ga", "Ga", "N", "N", "N", "N", "N", "N", "N", "N", "Ga", "Ga", "Ga", "Ga", "Ga", "Ga", "Ga", "Ga", "N", "N", "N", "N", "N", "N", "N", "N", "Ga", "Ga", "Ga", "Ga", "Ga", "Ga", "Ga", "Ga", "N", "N", "N", "N", "N", "N", "N", "N", "Ga", "Ga", "Ga", "Ga", "Ga", "Ga", "Ga", "Ga", "N", "N", "N", "N", "N", "N", "N", "N", "Ga", "Ga", "Ga", "Ga", "Ga", "Ga", "Ga", "Ga", "N", "N", "N", "N", "N", "N", "N", "N", "Ga", "Ga", "Ga", "Ga", "Ga", "Ga", "Ga", "Ga", "N", "N", "N", "N", "N", "N", "N", "N", "Ga", "Ga", "Ga", "Ga", "Ga", "Ga", "Ga", "Ga", "Co", "Ga", "Ga", "Ga", "Ga", "Ga", "Ga", "Ga", "Ga", "Ga", "Co", "Co", "Co", "Co", "Co", "Co", "Co", "Co", "Co", "Ga", "Ga", "Ga", "Ga", "Ga", "Ga", "Ga", "Ga", "Ga", "Co", "Co", "Co", "Co", "Co", "Co", "Co", "Co", "Co", "Ga", "Ga", "Ga", "Ga", "Ga", "Ga", "Ga", "Ga", "Ga", "Co", "Co", "Co", "Co", "Co", "Co", "Co", "Co", "Co"], "cartesian_positions_angstrom": [[-1.531, -8.429, -15.687], [-0.095, -10.908, -15.688], [-2.951, -5.955, -15.664], [-1.861, -2.34, -15.672], [-0.465, -4.762, -15.647], [-4.35, -3.526, -15.648], [-5.757, -1.102, -15.582], [0.945, -7.189, -15.573], [2.378, -9.667, -15.549], [-1.075, -6.588, -14.22], [0.343, -9.065, -14.224], [-1.964, -10.273, -14.225], [-3.741, -1.702, -14.222], [-1.399, -0.52, -14.204], [-3.413, -7.776, -14.202], [1.511, -5.32, -14.176], [0.055, -2.967, -14.185], [-2.414, -4.143, -14.154], [-1.555, -8.401, -12.708], [-0.051, -10.939, -12.706], [-3.07, -5.853, -12.671], [-1.738, -2.443, -12.671], [-0.27, -5.094, -12.655], [-4.55, -3.204, -12.658], [-6.304, -0.149, -12.521], [1.494, -8.149, -12.518], [-1.588, -8.3, -10.72], [-0.046, -5.46, -10.708], [0.0, -11.025, -10.716], [-4.739, -2.821, -10.71], [-3.172, -5.57, -10.706], [-1.609, -2.707, -10.702], [-6.358, -0.023, -10.626], [1.569, -8.258, -10.623], [1.567, -6.383, -10.06], [-4.734, -0.965, -10.066], [-3.146, -3.717, -10.059], [-1.583, -6.461, -10.056], [-0.006, -3.633, -10.054], [-3.175, -9.191, -10.049], [-0.024, -9.212, -10.028], [-1.616, -0.899, -10.022], [1.582, -6.428, -8.108], [-4.771, -0.934, -8.111], [-3.175, -3.694, -8.106], [-1.591, -6.452, -8.103], [-0.002, -3.667, -8.103], [-3.19, -9.202, -8.103], [-0.008, -9.208, -8.086], [-1.6, -0.913, -8.083], [1.589, -8.276, -7.467], [-6.368, -0.003, -7.466], [-4.773, -2.77, -7.462], [-3.187, -5.529, -7.461], [-0.008, -5.512, -7.46], [-1.595, -2.758, -7.452], [-1.597, -8.283, -7.447], [-0.004, -11.046, -7.443], [-1.596, -8.282, -5.504], [-3.189, -5.523, -5.512], [-4.78, -2.762, -5.512], [1.593, -8.28, -5.515], [-0.002, -5.518, -5.511], [-1.594, -2.759, -5.506], [-0.001, -11.043, -5.501], [0.004, 0.001, -5.515], [-3.191, -9.203, -4.867], [1.592, -6.44, -4.868], [0.001, -3.679, -4.866], [0.0, -9.201, -4.865], [-1.595, -6.44, -4.865], [-3.188, -3.682, -4.866], [-4.783, -0.921, -4.865], [-1.592, -0.918, -4.866], [-3.188, -9.204, -2.917], [1.594, -6.443, -2.917], [0.0, -3.682, -2.917], [0.0, -9.204, -2.917], [-1.594, -6.443, -2.917], [-3.188, -3.682, -2.917], [-4.783, -0.92, -2.917], [-1.594, -0.92, -2.917], [-1.594, -8.284, -2.277], [-3.188, -5.522, -2.277], [-4.783, -2.761, -2.277], [1.594, -8.284, -2.277], [0.0, -5.522, -2.277], [-1.594, -2.761, -2.277], [0.0, -11.045, -2.277], [0.0, 0.0, -2.277], [-1.594, -8.284, -0.32], [-3.188, -5.522, -0.32], [-4.783, -2.761, -0.32], [1.594, -8.284, -0.32], [0.0, -5.522, -0.32], [-1.594, -2.761, -0.32], [0.0, -11.045, -0.32], [0.0, 0.0, -0.32], [-3.188, -9.204, 0.32], [1.594, -6.443, 0.32], [0.0, -3.682, 0.32], [0.0, -9.204, 0.32], [-1.594, -6.443, 0.32], [-3.188, -3.682, 0.32], [-4.783, -0.92, 0.32], [-1.594, -0.92, 0.32], [-3.188, -9.204, 2.277], [1.594, -6.443, 2.277], [0.0, -3.682, 2.277], [0.0, -9.204, 2.277], [-1.594, -6.443, 2.277], [-3.188, -3.682, 2.277], [-4.783, -0.92, 2.277], [-1.594, -0.92, 2.277], [-1.594, -8.284, 2.917], [-3.188, -5.522, 2.917], [-4.783, -2.761, 2.917], [1.594, -8.284, 2.917], [0.0, -5.522, 2.917], [-1.594, -2.761, 2.917], [0.0, -11.045, 2.917], [0.0, 0.0, 2.917], [-1.593, -8.28, 4.874], [-3.188, -5.519, 4.869], [-4.779, -2.757, 4.865], [1.592, -8.281, 4.875], [0.002, -5.523, 4.87], [-1.59, -2.759, 4.865], [0.005, -11.039, 4.869], [0.002, 0.006, 4.868], [-3.188, -9.2, 5.506], [1.598, -6.438, 5.509], [0.005, -3.679, 5.501], [-0.002, -9.203, 5.513], [-1.596, -6.437, 5.509], [-3.185, -3.676, 5.506], [-4.778, -0.916, 5.499], [-1.59, -0.921, 5.502], [-4.774, -0.911, 7.442], [0.013, -3.684, 7.445], [-3.182, -3.669, 7.453], [-1.581, -0.927, 7.45], [-1.599, -6.431, 7.464], [1.602, -6.443, 7.468], [-3.189, -9.195, 7.466], [-0.005, -9.205, 7.482], [1.592, -8.281, 8.078], [-6.368, -0.002, 8.084], [-3.174, -0.023, 8.096], [0.003, -5.517, 8.094], [-4.78, -2.748, 8.092], [-1.575, -2.77, 8.101], [-1.602, -8.261, 8.103], [-3.187, -5.496, 8.11], [-3.162, -11.029, 10.021], [-4.778, -2.72, 10.025], [-1.542, -2.782, 10.043], [0.016, -5.527, 10.034], [-3.143, -0.034, 10.052], [-3.19, -5.462, 10.064], [-1.6, -8.238, 10.074], [1.601, -8.276, 10.065], [-0.04, -9.243, 10.63], [1.611, -6.396, 10.691], [-3.156, -9.222, 10.681], [0.061, -3.693, 10.737], [-1.513, -0.954, 10.747], [-3.181, -3.593, 10.753], [-4.77, -0.902, 10.749], [-1.59, -6.357, 10.78], [1.488, -8.378, 12.157], [-3.324, -3.035, 13.211], [-4.783, -0.551, 13.219], [0.474, -4.064, 13.241], [-0.936, -1.612, 13.25], [-1.844, -5.461, 13.262], [-2.957, -9.119, 13.322], [-0.492, -7.796, 13.335], [0.904, -10.322, 13.326], [-4.439, -6.45, 13.344], [-2.868, -1.09, 14.795], [-1.083, -9.697, 14.804], [-1.419, -3.53, 14.795], [-5.284, -2.323, 14.819], [-3.853, -4.773, 14.85], [1.466, -8.431, 14.824], [-2.44, -7.246, 14.846], [2.887, -10.926, 14.878], [0.028, -5.945, 14.893], [0.907, -10.301, 16.274], [-0.873, -1.711, 16.287], [-3.348, -2.922, 16.291], [-0.497, -7.839, 16.291], [-1.925, -5.369, 16.301], [-4.762, -0.489, 16.315], [-4.402, -6.595, 16.309], [0.553, -4.127, 16.31], [-2.993, -9.07, 16.322], [-1.038, -9.684, 17.779], [1.441, -8.456, 17.76], [-2.45, -7.221, 17.786], [-2.814, -1.086, 17.796], [2.854, -10.92, 17.795], [-1.402, -3.524, 17.799], [-5.291, -2.312, 17.814], [0.018, -5.98, 17.794], [-3.871, -4.755, 17.798], [-2.992, -9.072, 19.248], [-0.506, -7.832, 19.244], [-4.41, -6.614, 19.244], [-4.764, -0.471, 19.273], [0.907, -10.285, 19.257], [-3.343, -2.915, 19.279], [-0.864, -1.694, 19.282], [-1.922, -5.37, 19.258], [0.553, -4.153, 19.271], [-1.04, -9.662, 20.718], [1.435, -8.448, 20.732], [-2.465, -7.226, 20.705], [-2.805, -1.063, 20.752], [2.839, -10.897, 20.753], [-1.381, -3.532, 20.76], [-5.304, -2.322, 20.75], [0.027, -5.996, 20.722], [-3.872, -4.778, 20.715]]}}, {"contact_face": "(110)", "contact_strains_percent": [-1.2, -3.2], "area_angstrom2": 44.0, "formula": "Co24Ga73N45", "electron_barrier_eV": 1.37, "hole_barrier_eV": 1.78, "interface_energy_J_per_m2": 1.17, "rough_electron_barrier_at_the_opposite_face_eV": 0.61, "k_mesh": [6, 4, 1], "largest_force_eV_per_angstrom": 0.101, "relaxation_settled": true, "thickest_mixed_layer_angstrom": 0.0, "contact_atoms": 52, "contact_atoms_over_3.6_angstrom_from_the_semiconductors": 40, "structure_from_the_learned_potential": {"lattice_angstrom": [[0.0, 5.523, 0.0], [-7.971, -2.761, 0.0], [-2.306, 0.367, 37.884]], "species": ["Ga", "Ga", "Ga", "Ga", "Co", "Co", "Co", "Co", "Ga", "Ga", "Ga", "Ga", "N", "N", "N", "N", "N", "Ga", "Ga", "Ga", "Ga", "Ga", "N", "N", "N", "N", "N", "Ga", "Ga", "Ga", "Ga", "Ga", "N", "N", "N", "N", "N", "Ga", "Ga", "Ga", "Ga", "Ga", "N", "N", "N", "N", "N", "Ga", "Ga", "Ga", "Ga", "Ga", "N", "N", "N", "N", "N", "Ga", "Ga", "Ga", "Ga", "Ga", "N", "N", "N", "N", "N", "Ga", "Ga", "Ga", "Ga", "Ga", "N", "N", "N", "N", "N", "Ga", "Ga", "Ga", "Ga", "Ga", "N", "N", "N", "N", "N", "Ga", "Ga", "Ga", "Ga", "Ga", "N", "N", "N", "N", "N", "Ga", "Ga", "Ga", "Ga", "Ga", "Ga", "Ga", "Ga", "Ga", "Co", "Co", "Co", "Co", "Co", "Co", "Co", "Co", "Ga", "Ga", "Ga", "Ga", "Co", "Co", "Co", "Co", "Ga", "Ga", "Ga", "Ga", "Co", "Co", "Co", "Co", "Ga", "Ga", "Ga", "Ga", "Co", "Co", "Co", "Co", "Ga", "Ga", "Ga", "Ga"], "cartesian_positions_angstrom": [[-5.53, 0.045, -14.572], [-5.602, 2.806, -14.57], [-1.582, 0.044, -14.551], [-1.581, 2.806, -14.387], [-7.559, -1.319, -14.408], [-3.573, 1.443, -14.407], [-7.56, 1.408, -14.406], [-3.574, 4.17, -14.403], [-3.374, 0.061, -12.556], [-7.765, 2.821, -12.559], [-7.162, 0.055, -12.525], [-3.968, 2.817, -12.52], [-6.434, 0.005, -10.738], [-4.716, 2.766, -10.741], [-3.2, 0.009, -10.675], [-7.951, -2.752, -10.678], [-1.593, 2.75, -10.701], [-4.819, -0.92, -10.074], [-6.331, 1.842, -10.074], [-1.59, 4.539, -10.078], [-0.069, 1.85, -9.996], [-3.112, 1.849, -9.992], [-4.792, -0.919, -8.134], [-6.362, 1.842, -8.135], [-1.591, 4.609, -8.118], [-3.189, 1.84, -8.07], [-7.966, -0.922, -8.073], [-1.591, 2.772, -7.441], [-7.968, 2.755, -7.459], [-3.186, -0.007, -7.458], [-6.372, 0.005, -7.454], [-4.783, 2.766, -7.453], [-6.372, 0.003, -5.515], [-3.189, -0.004, -5.515], [-4.785, 2.765, -5.514], [0.003, -0.004, -5.516], [-1.593, 2.763, -5.503], [0.003, 1.84, -4.866], [-4.781, -0.919, -4.861], [-6.376, 1.842, -4.861], [-1.592, 4.604, -4.861], [-3.188, 1.84, -4.866], [0.0, 1.841, -2.917], [-4.783, -0.92, -2.917], [-6.377, 1.841, -2.917], [-1.594, 4.602, -2.917], [-3.188, 1.841, -2.917], [-6.377, 0.0, -2.277], [-3.188, 0.0, -2.277], [-4.783, 2.761, -2.277], [0.0, 0.0, -2.277], [-1.594, 2.761, -2.277], [-6.377, 0.0, -0.32], [-3.188, 0.0, -0.32], [-4.783, 2.761, -0.32], [0.0, 0.0, -0.32], [-1.594, 2.761, -0.32], [0.0, 1.841, 0.32], [-4.783, -0.92, 0.32], [-6.377, 1.841, 0.32], [-1.594, 4.602, 0.32], [-3.188, 1.841, 0.32], [0.0, 1.841, 2.277], [-4.783, -0.92, 2.277], [-6.377, 1.841, 2.277], [-1.594, 4.602, 2.277], [-3.188, 1.841, 2.277], [-6.377, 0.0, 2.917], [-3.188, 0.0, 2.917], [-4.783, 2.761, 2.917], [0.0, 0.0, 2.917], [-1.594, 2.761, 2.917], [-6.377, -0.001, 4.87], [-3.19, -0.0, 4.874], [-4.782, 2.761, 4.873], [-0.001, -0.001, 4.876], [-1.596, 2.761, 4.87], [-0.001, 1.845, 5.504], [-4.784, -0.921, 5.508], [-6.375, 1.838, 5.507], [-1.597, 4.599, 5.507], [-3.188, 1.842, 5.507], [-0.002, 1.852, 7.46], [-3.192, 1.843, 7.464], [-4.783, -0.921, 7.464], [-6.378, 1.833, 7.464], [-1.597, 4.594, 7.466], [-7.972, -2.749, 8.064], [-3.191, 0.005, 8.091], [-4.786, 2.763, 8.098], [-6.375, -0.009, 8.112], [-1.599, 2.749, 8.114], [-0.007, 0.029, 10.015], [-3.166, 0.006, 10.049], [-4.817, 2.762, 10.056], [-6.357, -0.018, 10.08], [-1.615, 2.74, 10.085], [-1.562, 4.597, 10.619], [-6.43, 1.836, 10.648], [-4.727, -0.926, 10.761], [-3.249, 1.836, 10.789], [-7.967, -0.916, 10.836], [-1.91, 3.157, 13.087], [-5.896, 0.402, 13.089], [-5.902, 3.18, 13.107], [-1.906, 0.424, 13.114], [-7.886, 1.778, 13.143], [-3.937, -0.978, 13.208], [-3.871, 1.787, 13.228], [-7.894, -0.969, 13.265], [-1.919, 4.552, 15.251], [-5.881, 1.791, 15.252], [-5.909, -0.97, 15.267], [-1.899, 1.791, 15.273], [-3.901, 0.406, 15.202], [-3.902, 3.174, 15.203], [-7.887, 0.431, 15.193], [-7.887, -2.372, 15.193], [-7.885, -0.97, 17.258], [-3.898, 1.79, 17.267], [-7.884, 1.791, 17.252], [-3.901, -0.97, 17.266], [-5.89, 3.172, 17.258], [-1.907, 0.41, 17.26], [-5.89, 0.412, 17.26], [-1.907, 3.174, 17.26], [-1.904, 1.792, 19.294], [-5.885, 1.792, 19.294], [-1.904, 4.553, 19.294], [-5.885, -0.97, 19.294], [-7.879, -2.35, 19.276], [-3.894, 0.411, 19.301], [-7.88, 0.412, 19.276], [-3.894, 3.173, 19.296], [-3.889, 1.799, 21.334], [-7.875, 1.792, 21.292], [-3.89, -0.977, 21.334], [-7.875, -0.969, 21.292], [-1.902, 0.412, 21.345], [-5.878, 0.412, 21.346], [-1.902, 3.174, 21.352], [-5.878, 3.174, 21.352]]}, "structure_relaxed_in_r2scan": {"lattice_angstrom": [[0.0, 5.523, 0.0], [-7.971, -2.761, 0.0], [-2.293, 0.374, 37.957]], "species": ["Ga", "Ga", "Ga", "Ga", "Co", "Co", "Co", "Co", "Ga", "Ga", "Ga", "Ga", "N", "N", "N", "N", "N", "Ga", "Ga", "Ga", "Ga", "Ga", "N", "N", "N", "N", "N", "Ga", "Ga", "Ga", "Ga", "Ga", "N", "N", "N", "N", "N", "Ga", "Ga", "Ga", "Ga", "Ga", "N", "N", "N", "N", "N", "Ga", "Ga", "Ga", "Ga", "Ga", "N", "N", "N", "N", "N", "Ga", "Ga", "Ga", "Ga", "Ga", "N", "N", "N", "N", "N", "Ga", "Ga", "Ga", "Ga", "Ga", "N", "N", "N", "N", "N", "Ga", "Ga", "Ga", "Ga", "Ga", "N", "N", "N", "N", "N", "Ga", "Ga", "Ga", "Ga", "Ga", "N", "N", "N", "N", "N", "Ga", "Ga", "Ga", "Ga", "Ga", "Ga", "Ga", "Ga", "Ga", "Co", "Co", "Co", "Co", "Co", "Co", "Co", "Co", "Ga", "Ga", "Ga", "Ga", "Co", "Co", "Co", "Co", "Ga", "Ga", "Ga", "Ga", "Co", "Co", "Co", "Co", "Ga", "Ga", "Ga", "Ga", "Co", "Co", "Co", "Co", "Ga", "Ga", "Ga", "Ga"], "cartesian_positions_angstrom": [[-5.54, 0.052, -14.588], [-5.614, 2.807, -14.587], [-1.589, 0.044, -14.554], [-1.59, 2.813, -14.452], [-7.563, -1.312, -14.414], [-3.579, 1.449, -14.411], [-7.562, 1.407, -14.401], [-3.599, 4.169, -14.405], [-3.392, 0.056, -12.566], [-7.76, 2.821, -12.565], [-7.214, 0.049, -12.526], [-3.938, 2.811, -12.526], [-6.44, -0.0, -10.733], [-4.715, 2.76, -10.734], [-3.203, 0.006, -10.667], [-7.952, -2.756, -10.667], [-1.592, 2.746, -10.69], [-4.821, -0.926, -10.08], [-6.334, 1.835, -10.08], [-1.592, 4.54, -10.083], [-0.066, 1.844, -9.994], [-3.119, 1.844, -9.994], [-4.793, -0.919, -8.129], [-6.363, 1.842, -8.129], [-1.593, 4.609, -8.111], [-3.19, 1.839, -8.063], [-7.968, -0.923, -8.063], [-1.593, 2.772, -7.444], [-7.968, 2.753, -7.46], [-3.189, -0.008, -7.46], [-6.372, 0.005, -7.456], [-4.785, 2.766, -7.456], [-6.373, 0.004, -5.511], [-3.19, -0.004, -5.511], [-4.785, 2.765, -5.511], [0.003, -0.004, -5.511], [-1.594, 2.763, -5.5], [0.002, 1.84, -4.867], [-4.782, -0.919, -4.862], [-6.376, 1.842, -4.862], [-1.594, 4.603, -4.862], [-3.19, 1.84, -4.867], [0.0, 1.841, -2.917], [-4.783, -0.92, -2.917], [-6.377, 1.841, -2.917], [-1.594, 4.602, -2.917], [-3.188, 1.841, -2.917], [-6.377, 0.0, -2.277], [-3.188, 0.0, -2.277], [-4.783, 2.761, -2.277], [0.0, 0.0, -2.277], [-1.594, 2.761, -2.277], [-6.377, 0.0, -0.32], [-3.188, 0.0, -0.32], [-4.783, 2.761, -0.32], [0.0, 0.0, -0.32], [-1.594, 2.761, -0.32], [0.0, 1.841, 0.32], [-4.783, -0.92, 0.32], [-6.377, 1.841, 0.32], [-1.594, 4.602, 0.32], [-3.188, 1.841, 0.32], [0.0, 1.841, 2.277], [-4.783, -0.92, 2.277], [-6.377, 1.841, 2.277], [-1.594, 4.602, 2.277], [-3.188, 1.841, 2.277], [-6.377, 0.0, 2.917], [-3.188, 0.0, 2.917], [-4.783, 2.761, 2.917], [0.0, 0.0, 2.917], [-1.594, 2.761, 2.917], [-6.382, -0.007, 4.866], [-3.194, -0.007, 4.869], [-4.788, 2.755, 4.868], [-0.006, -0.006, 4.87], [-1.6, 2.754, 4.866], [-0.006, 1.837, 5.503], [-4.789, -0.928, 5.505], [-6.382, 1.831, 5.504], [-1.601, 4.592, 5.506], [-3.194, 1.835, 5.504], [-0.01, 1.835, 7.453], [-3.2, 1.83, 7.456], [-4.794, -0.934, 7.456], [-6.387, 1.822, 7.455], [-1.605, 4.582, 7.458], [-7.98, -2.766, 8.07], [-3.2, -0.01, 8.084], [-4.796, 2.747, 8.093], [-6.387, -0.019, 8.106], [-1.606, 2.737, 8.108], [-0.019, 0.008, 10.016], [-3.186, -0.007, 10.037], [-4.821, 2.746, 10.044], [-6.381, -0.026, 10.062], [-1.618, 2.729, 10.068], [-1.586, 4.585, 10.625], [-6.432, 1.824, 10.676], [-4.762, -0.935, 10.733], [-3.242, 1.829, 10.775], [-7.979, -0.933, 10.827], [-1.88, 3.159, 13.113], [-5.886, 0.416, 13.097], [-5.887, 3.212, 13.104], [-1.872, 0.472, 13.123], [-7.86, 1.809, 13.095], [-3.896, -0.95, 13.138], [-3.879, 1.806, 13.187], [-7.861, -0.952, 13.264], [-1.907, 4.572, 15.237], [-5.855, 1.812, 15.238], [-5.893, -0.95, 15.266], [-1.888, 1.812, 15.284], [-3.887, 0.42, 15.197], [-3.888, 3.198, 15.196], [-7.869, 0.454, 15.193], [-7.869, -2.358, 15.194], [-7.868, -0.954, 17.271], [-3.883, 1.807, 17.279], [-7.866, 1.808, 17.25], [-3.903, -0.954, 17.269], [-5.877, 3.183, 17.276], [-1.896, 0.415, 17.279], [-5.878, 0.431, 17.276], [-1.896, 3.199, 17.28], [-1.893, 1.804, 19.306], [-5.868, 1.804, 19.315], [-1.897, 4.566, 19.313], [-5.884, -0.957, 19.317], [-7.872, -2.343, 19.315], [-3.885, 0.42, 19.339], [-7.872, 0.429, 19.315], [-3.885, 3.188, 19.335], [-3.88, 1.81, 21.395], [-7.862, 1.804, 21.349], [-3.891, -0.965, 21.393], [-7.873, -0.958, 21.35], [-1.897, 0.418, 21.397], [-5.871, 0.423, 21.4], [-1.894, 3.188, 21.4], [-5.874, 3.184, 21.405]]}}, {"contact_face": "(100)", "contact_strains_percent": [-3.2, -6.8], "area_angstrom2": 44.0, "formula": "Co26Ga74N45", "electron_barrier_eV": 0.85, "hole_barrier_eV": 2.3, "interface_energy_J_per_m2": 1.02, "rough_electron_barrier_at_the_opposite_face_eV": 1.02, "k_mesh": [6, 4, 1], "largest_force_eV_per_angstrom": 0.085, "relaxation_settled": true, "thickest_mixed_layer_angstrom": 0.0, "contact_atoms": 55, "contact_atoms_over_3.6_angstrom_from_the_semiconductors": 42, "structure_from_the_learned_potential": {"lattice_angstrom": [[0.0, 5.523, 0.0], [-7.971, -2.761, 0.0], [-0.009, -1.328, 38.287]], "species": ["Ga", "Ga", "Ga", "Ga", "Ga", "Ga", "Co", "Co", "Co", "Co", "Co", "Co", "Ga", "Ga", "Ga", "Ga", "Ga", "N", "N", "N", "N", "N", "Ga", "Ga", "Ga", "Ga", "Ga", "N", "N", "N", "N", "N", "Ga", "Ga", "Ga", "Ga", "Ga", "N", "N", "N", "N", "N", "Ga", "Ga", "Ga", "Ga", "Ga", "N", "N", "N", "N", "N", "Ga", "Ga", "Ga", "Ga", "Ga", "N", "N", "N", "N", "N", "Ga", "Ga", "Ga", "Ga", "Ga", "N", "N", "N", "N", "N", "Ga", "Ga", "Ga", "Ga", "Ga", "N", "N", "N", "N", "N", "Ga", "Ga", "Ga", "Ga", "Ga", "N", "N", "N", "N", "N", "Ga", "Ga", "Ga", "Ga", "Ga", "N", "N", "N", "N", "N", "Ga", "Ga", "Ga", "Ga", "Ga", "Co", "Co", "Ga", "Ga", "Ga", "Ga", "Ga", "Ga", "Co", "Co", "Co", "Co", "Co", "Co", "Ga", "Ga", "Ga", "Ga", "Ga", "Ga", "Co", "Co", "Co", "Co", "Co", "Co", "Ga", "Ga", "Ga", "Ga", "Ga", "Ga", "Co", "Co", "Co", "Co", "Co", "Co"], "cartesian_positions_angstrom": [[-3.186, 0.02, -15.766], [-5.869, 0.02, -15.725], [-0.503, 0.02, -15.724], [-0.526, 2.776, -15.666], [-5.846, 2.777, -15.666], [-3.185, 2.776, -15.604], [-1.842, 4.239, -14.226], [-4.528, -1.284, -14.226], [-4.528, 1.314, -14.216], [-1.844, 1.315, -14.215], [-7.174, 1.397, -14.15], [-7.168, -1.363, -14.15], [-3.186, -0.008, -12.674], [-1.103, 2.79, -12.611], [-5.261, 2.79, -12.609], [-6.016, 0.025, -12.634], [-0.356, 0.025, -12.635], [-4.836, 2.768, -10.7], [-1.53, 2.767, -10.7], [-3.184, -0.007, -10.707], [-0.036, -0.0, -10.688], [-6.332, -0.001, -10.686], [-3.183, 1.854, -10.127], [-6.409, 1.829, -10.033], [-7.93, -0.933, -10.032], [-1.605, 4.598, -10.026], [-4.763, -0.924, -10.026], [-3.185, 1.848, -8.156], [-6.383, 1.839, -8.096], [-7.959, -0.923, -8.095], [-1.596, 4.602, -8.093], [-4.774, -0.92, -8.092], [-4.775, 2.757, -7.465], [-1.596, 2.757, -7.465], [-3.186, 0.015, -7.461], [-0.0, 5.522, -7.444], [-6.371, -0.001, -7.444], [-6.375, -0.0, -5.504], [-3.187, 0.005, -5.516], [-4.778, 2.759, -5.518], [0.001, -0.0, -5.504], [-1.596, 2.759, -5.518], [-0.001, 1.842, -4.864], [-4.779, -0.921, -4.867], [-6.373, 1.842, -4.864], [-1.595, 4.601, -4.867], [-3.187, 1.842, -4.864], [0.0, 1.841, -2.917], [-4.783, -0.92, -2.917], [-6.377, 1.841, -2.917], [-1.594, 4.602, -2.917], [-3.188, 1.841, -2.917], [-6.377, 0.0, -2.277], [-3.188, 0.0, -2.277], [-4.783, 2.761, -2.277], [0.0, 0.0, -2.277], [-1.594, 2.761, -2.277], [-6.377, 0.0, -0.32], [-3.188, 0.0, -0.32], [-4.783, 2.761, -0.32], [0.0, 0.0, -0.32], [-1.594, 2.761, -0.32], [0.0, 1.841, 0.32], [-4.783, -0.92, 0.32], [-6.377, 1.841, 0.32], [-1.594, 4.602, 0.32], [-3.188, 1.841, 0.32], [0.0, 1.841, 2.277], [-4.783, -0.92, 2.277], [-6.377, 1.841, 2.277], [-1.594, 4.602, 2.277], [-3.188, 1.841, 2.277], [-6.377, 0.0, 2.917], [-3.188, 0.0, 2.917], [-4.783, 2.761, 2.917], [0.0, 0.0, 2.917], [-1.594, 2.761, 2.917], [-6.381, 0.001, 4.88], [-3.19, -0.003, 4.885], [-4.787, 2.76, 4.883], [0.001, 0.001, 4.88], [-1.593, 2.76, 4.883], [0.002, 1.839, 5.505], [-4.79, -0.919, 5.496], [-6.381, 1.839, 5.504], [-1.588, 4.603, 5.496], [-3.19, 1.842, 5.493], [-1.582, 4.604, 7.468], [-4.8, -0.918, 7.468], [-6.383, 1.838, 7.479], [-7.97, -0.923, 7.48], [-3.191, 1.841, 7.469], [-1.592, 2.765, 8.06], [-4.791, 2.764, 8.06], [-3.191, -0.015, 8.044], [-6.389, 0.005, 8.112], [-7.965, -2.756, 8.112], [-3.192, -0.045, 10.0], [-4.798, 2.745, 10.044], [-1.591, 2.746, 10.045], [-6.398, 0.006, 10.088], [-7.96, -2.755, 10.087], [-3.194, 1.754, 10.56], [-4.796, -0.888, 10.685], [-1.59, 4.636, 10.688], [-6.393, 1.831, 10.767], [-7.967, -0.93, 10.767], [-1.807, 2.829, 12.168], [-4.587, 2.83, 12.169], [-0.489, 1.408, 13.439], [-5.904, 1.408, 13.44], [-3.196, 1.374, 13.445], [-3.197, 4.272, 13.442], [-0.514, 4.249, 13.457], [-5.88, -1.273, 13.459], [-4.543, 2.823, 14.933], [-1.85, 2.824, 14.933], [-7.212, 2.83, 14.992], [-7.152, 0.069, 14.992], [-4.516, 0.073, 14.998], [-1.876, 0.073, 14.999], [-3.196, 4.199, 16.483], [-3.196, 1.462, 16.492], [-0.543, 4.204, 16.504], [-5.85, -1.318, 16.503], [-0.542, 1.457, 16.507], [-5.85, 1.457, 16.507], [-4.519, 2.834, 18.01], [-7.182, 2.831, 18.026], [-1.872, 0.066, 18.024], [-4.519, 0.066, 18.024], [-7.18, 0.069, 18.026], [-1.872, 2.833, 18.01], [-3.195, 1.452, 19.542], [-5.852, 1.452, 19.536], [-0.546, 4.211, 19.542], [-3.196, 4.21, 19.552], [-5.845, -1.312, 19.543], [-0.538, 1.452, 19.536], [-4.526, 2.812, 21.062], [-7.18, 2.83, 21.046], [-1.864, 0.088, 21.057], [-4.526, 0.088, 21.057], [-7.181, 0.07, 21.045], [-1.864, 2.812, 21.062]]}, "structure_relaxed_in_r2scan": {"lattice_angstrom": [[0.0, 5.523, 0.0], [-7.971, -2.761, 0.0], [-0.009, -1.327, 38.431]], "species": ["Ga", "Ga", "Ga", "Ga", "Ga", "Ga", "Co", "Co", "Co", "Co", "Co", "Co", "Ga", "Ga", "Ga", "Ga", "Ga", "N", "N", "N", "N", "N", "Ga", "Ga", "Ga", "Ga", "Ga", "N", "N", "N", "N", "N", "Ga", "Ga", "Ga", "Ga", "Ga", "N", "N", "N", "N", "N", "Ga", "Ga", "Ga", "Ga", "Ga", "N", "N", "N", "N", "N", "Ga", "Ga", "Ga", "Ga", "Ga", "N", "N", "N", "N", "N", "Ga", "Ga", "Ga", "Ga", "Ga", "N", "N", "N", "N", "N", "Ga", "Ga", "Ga", "Ga", "Ga", "N", "N", "N", "N", "N", "Ga", "Ga", "Ga", "Ga", "Ga", "N", "N", "N", "N", "N", "Ga", "Ga", "Ga", "Ga", "Ga", "N", "N", "N", "N", "N", "Ga", "Ga", "Ga", "Ga", "Ga", "Co", "Co", "Ga", "Ga", "Ga", "Ga", "Ga", "Ga", "Co", "Co", "Co", "Co", "Co", "Co", "Ga", "Ga", "Ga", "Ga", "Ga", "Ga", "Co", "Co", "Co", "Co", "Co", "Co", "Ga", "Ga", "Ga", "Ga", "Ga", "Ga", "Co", "Co", "Co", "Co", "Co", "Co"], "cartesian_positions_angstrom": [[-3.181, 0.022, -15.757], [-5.862, 0.028, -15.707], [-0.507, 0.024, -15.708], [-0.529, 2.788, -15.654], [-5.838, 2.784, -15.655], [-3.181, 2.788, -15.604], [-1.848, 4.24, -14.21], [-4.522, -1.281, -14.213], [-4.507, 1.327, -14.202], [-1.854, 1.33, -14.199], [-7.162, 1.411, -14.133], [-7.174, -1.355, -14.134], [-3.182, -0.009, -12.669], [-1.101, 2.795, -12.608], [-5.289, 2.792, -12.617], [-6.013, 0.026, -12.632], [-0.361, 0.024, -12.632], [-4.844, 2.767, -10.692], [-1.533, 2.768, -10.686], [-3.188, -0.012, -10.695], [-0.042, -0.002, -10.671], [-6.335, -0.002, -10.671], [-3.19, 1.852, -10.146], [-6.413, 1.827, -10.034], [-7.934, -0.934, -10.033], [-1.609, 4.598, -10.026], [-4.768, -0.926, -10.028], [-3.189, 1.848, -8.15], [-6.386, 1.838, -8.083], [-7.961, -0.923, -8.083], [-1.599, 4.602, -8.078], [-4.777, -0.921, -8.08], [-4.776, 2.755, -7.473], [-1.6, 2.755, -7.473], [-3.188, 0.015, -7.469], [-0.003, 5.52, -7.449], [-6.373, -0.002, -7.45], [-6.376, -0.001, -5.498], [-3.188, 0.006, -5.51], [-4.78, 2.759, -5.512], [-0.0, -0.001, -5.498], [-1.597, 2.759, -5.512], [-0.002, 1.842, -4.871], [-4.78, -0.922, -4.874], [-6.374, 1.842, -4.871], [-1.597, 4.601, -4.874], [-3.188, 1.842, -4.87], [0.0, 1.841, -2.917], [-4.783, -0.92, -2.917], [-6.377, 1.841, -2.917], [-1.594, 4.602, -2.917], [-3.188, 1.841, -2.917], [-6.377, 0.0, -2.277], [-3.188, 0.0, -2.277], [-4.783, 2.761, -2.277], [0.0, 0.0, -2.277], [-1.594, 2.761, -2.277], [-6.377, 0.0, -0.32], [-3.188, 0.0, -0.32], [-4.783, 2.761, -0.32], [0.0, 0.0, -0.32], [-1.594, 2.761, -0.32], [0.0, 1.841, 0.32], [-4.783, -0.92, 0.32], [-6.377, 1.841, 0.32], [-1.594, 4.602, 0.32], [-3.188, 1.841, 0.32], [0.0, 1.841, 2.277], [-4.783, -0.92, 2.277], [-6.377, 1.841, 2.277], [-1.594, 4.602, 2.277], [-3.188, 1.841, 2.277], [-6.377, 0.0, 2.917], [-3.188, 0.0, 2.917], [-4.783, 2.761, 2.917], [0.0, 0.0, 2.917], [-1.594, 2.761, 2.917], [-6.381, -0.002, 4.863], [-3.19, -0.007, 4.866], [-4.788, 2.758, 4.866], [0.001, -0.002, 4.863], [-1.592, 2.758, 4.867], [0.002, 1.834, 5.506], [-4.791, -0.922, 5.5], [-6.383, 1.834, 5.506], [-1.589, 4.601, 5.501], [-3.19, 1.837, 5.492], [-1.584, 4.6, 7.45], [-4.8, -0.922, 7.448], [-6.387, 1.83, 7.454], [-7.969, -0.932, 7.455], [-3.191, 1.832, 7.439], [-1.592, 2.754, 8.062], [-4.792, 2.754, 8.059], [-3.192, -0.02, 8.061], [-6.392, -0.002, 8.122], [-7.962, -2.764, 8.124], [-3.195, -0.048, 10.004], [-4.8, 2.732, 9.988], [-1.587, 2.732, 9.995], [-6.406, -0.007, 10.076], [-7.953, -2.769, 10.082], [-3.194, 1.766, 10.579], [-4.809, -0.913, 10.699], [-1.583, 4.611, 10.699], [-6.371, 1.819, 10.793], [-7.984, -0.94, 10.795], [-1.804, 2.834, 12.191], [-4.582, 2.834, 12.191], [-0.475, 1.442, 13.492], [-5.914, 1.438, 13.483], [-3.193, 1.41, 13.517], [-3.191, 4.256, 13.51], [-0.534, 4.257, 13.522], [-5.853, -1.259, 13.505], [-4.544, 2.835, 15.058], [-1.844, 2.831, 15.049], [-7.209, 2.85, 15.06], [-7.139, 0.086, 15.061], [-4.503, 0.091, 15.075], [-1.879, 0.09, 15.075], [-3.188, 4.204, 16.578], [-3.19, 1.482, 16.594], [-0.541, 4.215, 16.585], [-5.844, -1.305, 16.59], [-0.538, 1.472, 16.591], [-5.849, 1.47, 16.595], [-4.526, 2.844, 18.14], [-7.187, 2.843, 18.134], [-1.867, 0.079, 18.115], [-4.508, 0.078, 18.129], [-7.171, 0.082, 18.128], [-1.862, 2.844, 18.126], [-3.181, 1.468, 19.672], [-5.852, 1.459, 19.661], [-0.55, 4.217, 19.668], [-3.181, 4.215, 19.676], [-5.844, -1.299, 19.666], [-0.543, 1.467, 19.663], [-4.532, 2.824, 21.199], [-7.183, 2.841, 21.19], [-1.859, 0.095, 21.203], [-4.517, 0.096, 21.193], [-7.172, 0.08, 21.193], [-1.858, 2.823, 21.216]]}}], "notes_on_the_results": {"notes": ["the search could add or remove atoms at the chemical potentials given, as if from a reservoir, and the interface energy includes what that gained; had the two crystals been their only source, with pure elements left over, the same cells would give 1.17 J/m², or less if those elements reacted in turn"]}, "run_times": ["structure search with the learned potential PET-MAD, 6 runs (110 to 225 atoms): 381 to 980 s each on 16 vCPUs (AMD EPYC, Intel Xeon).", "r²SCAN relaxation in our DFT code, 4 runs (142 to 225 atoms): 1,051 to 4,926 s each on 16 vCPUs (AMD EPYC, Intel Xeon).", "r²SCAN single point in our DFT code, with no result: 6,714 s on 60 vCPUs (AMD EPYC).", "r²SCAN single point in our DFT code, 3 runs (142 to 225 atoms): 384 to 682 s each on 60 vCPUs (AMD EPYC)."]}